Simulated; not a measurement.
{"formula": "Pd2Ag2AuIn2", "space_group": "C2/m", "property": "optical response and colour of a metal", "method": {"name": "r²SCAN", "program": "dft", "known_error": "In our tests on 21 metals, its reflectance near 633 nm missed the measured one by 4 percentage points in the median, but by 19 to 28 in copper, TiN and AuAl₂, and in an earlier test by 38 in VN."}, "notes": ["The spectrum is that of independent particles, without local fields or spin–orbit coupling. The free electrons' damping isn't calculated, but taken as 0.1 eV. The transitions between bands are smeared by 0.1 eV, and their lifetimes, which would smooth peaks and dips, are left out.", "A reflectance is a flat surface's at normal incidence, and the colour is that of its mirror reflection in daylight. They and ε are means over polarisations. The film is free-standing and has that mean ε, and the sunlight is AM1.5G. The sphere is far smaller than the wavelength, and a value for a range is a mean over photon energy.", "r²SCAN puts the filled d bands of Ag too high, so any transitions from them begin too low, in a true metal by some tenths of an eV.", "The lowest plasmon is taken as the first energy at which ε₁ rises through zero with an ε₂ under 2, or under 5 if that zero is sharp."], "values": {"unscreened_plasma_energy_of_free_electrons_eV": 6.8, "least_unscreened_plasma_energy_over_polarisations_eV": 6.26, "polarisation_of_plasmon_and_onset": "in the direction in which the crystal conducts best", "lowest_plasmon_eV": null, "interband_onset_eV": null, "reflectance_percent": {"450 nm": 55, "550 nm": 59, "633 nm": 70, "650 nm": 72}, "permittivity_at_633_nm": {"ε1": -11, "ε2": 10}, "interband_ε2": {"0.5 eV": 72, "0.75 eV": 44, "1 eV": 28, "1.25 eV": 20, "1.5 eV": 15, "2 eV": 9.7, "3 eV": 9.3, "5 eV": 4.6}, "plasmonic_quality_−ε1/ε2_at_633_nm": 1.1, "colour_CIELAB": {"L*": 82, "a*": 5, "b*": 6, "C*": 8}, "sunlight_absorbed_by_an_opaque_piece_percent": 27, "daylight_through_a_10_nm_film_percent": 36, "width_of_hyperbolic_range_eV": 0.0, "absorption_of_a_small_sphere_in_water_um2_per_um3": {"400 to 700 nm": 23, "700 to 1350 nm": 3.0}, "mean_interband_ε2_from_800_to_2500_nm": 33}, "structure": {"cell": {"a": 9.284, "b": 4.164, "c": 6.475, "beta": 96.63}, "sites": [["Pd", "4i", 0.1382, 0, 0.423], ["Ag", "4i", 0.4264, 0, 0.2927], ["Au", "2a", 0, 0, 0], ["In", "4i", 0.2852, 0, 0.8165]], "relaxed_in": "r²SCAN", "starting_structure": "a calculated one from the Alexandria database"}, "ground_state": {"method": "r²SCAN", "program": "dft", "energy_above_hull_meV_per_atom": 93, "magnetic_order": "none"}, "notes_on_the_results": {"notes": ["The free electrons' plasma energy is 6.80 eV (7.2 at 10° from a, 6.9 along b and 6.3 nearly perpendicular to the ab plane). The plasmon is given for light polarised in the direction in which the crystal conducts best. That polarisation's ε₁ first rises through zero at 9.00 eV, but with an ε₂ of 2.2 that is too damped to count as a plasmon. With such a loss a zero counts only if its width is under a fifth of its energy, and this one's width is 8.85 eV. That polarisation has no plasmon up to 24 eV.", "For light polarised in the direction in which the crystal conducts best, the ε₂ of the transitions between bands is already over 1 at 0.3 eV, the lowest energy that is looked at, so no onset is given.", "At 633 nm, depending on the polarisation, the reflectance runs from 68 to 72%, a contrast of 4 points.", "The absorption of a small sphere of it in water has no strong, clear peak between 0.5 and 5 eV, but rises to 95 μm² per μm³ by 5 eV. The sphere's plasmon needs ε₁ near −3.5 and a small ε₂."]}, "run_times": {"this_property": ["r²SCAN single point with independent-particle optics (7 atoms, 576 k-points, 108 bands, k·p interpolation between the k-points): 2.1 min on 4 vCPUs (AMD EPYC)."]}}